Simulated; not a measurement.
{"step": "Rh(EtCp)(cod)* → Rh(cyclo[CH2CH2CHCHCH2CHCHCH])(EtCp)* + H*", "covered_by": "O*, 14 in the cell, or 7.9 a nm²", "abbreviations": {"EtCp": "ethylcyclopentadienyl, C7H9", "cod": "1,5-cyclooctadiene, C8H12"}, "face": "Rh(211)", "about": "Part of a network of reactions for the thermal atomic layer deposition of Rh on itself. The slab was cut from the crystal at rev-vdW-DF2's lattice (a = 3.811 Å), and is 8.4 Å thick, with its lowest 50% of atoms held. It has (111) terraces three atoms wide, between (100) steps. In rev-vdW-DF2's tests of this slab with Cl, CO and an adatom, a finer k-mesh than the energies' moved an energy of adsorption by up to 0.02 eV (1.3%), a wider cell (where the site was the same) by 0.006 eV (0.4%), and more held layers by 0.03 eV (1.7%), where the percentages are of those energies' mean size. The clean slab has no moment in rev-vdW-DF2, but r²SCAN+rVV10 has a magnetic state that is 2 meV an atom lower, which isn't used.", "method": "Plane-wave PAW DFT in our DFT code. rev-vdW-DF2 made the structures and vibrations, from starts that learned potentials proposed, and r²SCAN+rVV10, optB88-vdW and RPBE are single points on those structures. optB88-vdW is close kin to rev-vdW-DF2, so their agreement shows little. RPBE has no dispersion, so it binds large fragments too weakly, to the slab and to each other. A star marks what is adsorbed. Energies are electronic, with no zero-point energy unless they say so. PET-MAD ran with D3 dispersion. The slab is Rh120, with its lowest 60 atoms held, in a cell of 1.78 nm² by 27.5 Å, with a dipole correction. Its k-mesh is 2×2 shifted for structures and 2×2 shifted for energies, which are extrapolated from a Gaussian smearing of 0.2 eV. Each energy had a search for lower electronic states. rev-vdW-DF2's also tested for a magnet, and the other methods have spin only where it found one. In a bond or a structure the slab's atoms are marked (s) and the layer's (l), and z is from the slab's highest atom under the layer alone. Atoms count as bonded within 1.22 times the sum of their covalent radii plus 0.1 Å, and hollows of different stacking aren't told apart. Wavenumbers are with the slab held still, so by the reduced mass the stretch of a bond to one of its atoms is too low, by up to about half where that atom is much the lighter. The layer is held still too, so the stretch of a heavy atom's bond to one of its light atoms can be several times too low. The layer's copies are spectators, and whatever the equation names is added to them. Every structure has that same count, which stay whole on the slab but are arranged anew, and its energy is taken against the layer alone, as its own search arranged it, which needn't be the lowest way. What is added can squeeze the spectators into the rest of a small cell, which can cost more than on a wide face at this coverage. Only a metal atom that is added, bare or in a complex, may bond to spectators, and not if one of its ligands is their like. Any other bond to one counts as another species, and so as another step. Whether such a layer would form, or last at a process's temperature, isn't tested here. Each reactant and product is at its lowest found, in a cell of its own with the whole layer. But Rh(EtCp)(cod)* was sought by landing the free molecule, so a lower form may lie behind a barrier. A path may pass through such a form, and the values still count from the given one.", "the_layer_alone_in_rev-vdW-DF2": {"copies_by_their_bonds": {"O to 3 Rh": 13, "O to 2 Rh": 1}}, "search": "The learned potential PET-MAD began 18 scans and 40 guesses with the bonds half made, tried tops in 112 further arrangements of the spectators, and refined the lowest. A further search put DFT's top on the clean face among the spectators. DFT tried only the lowest few paths, and a lower one may exist. Moves between sites, of the spectators too, are taken to be faster than the step.", "known_errors": ["Against 15 barriers of small molecules on Ru, Rh, Ir and NiAl, derived from measurements (three are those of functionals that match molecular beams, one of them RPBE), the mean absolute error was 0.41 eV (46% of the mean size) in rev-vdW-DF2, 0.50 (55%) in r²SCAN+rVV10, 0.35 (39%) in optB88-vdW and 0.16 (18%) in RPBE. On average rev-vdW-DF2 put the 7 from the gas 0.56 eV (77%) too low, the 5 splittings on the surface 0.29 eV (31%) too low and the 3 recombinations 0.28 eV (22%) too high. In rev-vdW-DF2, 29 differences between them of over 0.2 eV (0.87 on average) were 58% off, and 86% had the right sign. So rev-vdW-DF2 missed our pass mark (0.2 eV and 25%, with differences under 50% off and 85% right in sign). RPBE met it. Trends between faces are barely tested. No measured case had a halogen, a precursor or a large ligand, or was on Mo or a silicide.", "In all 26 whole reactions that were checked against tabulated enthalpies (of metal halides, carbonyls and RuO₄), all four methods put the way from the gaseous precursor to the film too far uphill, by a mean 1.6 to 1.9 eV a molecule (47% to 57% of the mean size). Their spread doesn't show this error, and how it's shared among the steps is unknown.", "That check is of clean faces. Among spectators only two values were checked, water's binding among O on Ru and CO's barrier to burning among O on Rh (with 0.44 of a layer, against the measured 0.5), and the mean absolute error was 0.18 eV (20% of the mean size) in rev-vdW-DF2, 0.33 (37%) in r²SCAN+rVV10, 0.18 (21%) in optB88-vdW and 0.27 (30%) in RPBE. These are too few for a pass.", "A lower arrangement may exist. A fragment that is no step's reactant has seldom had such a start.", "Of 161 random states and tops on covered faces, a search twice as long from another seed found one lower by over 0.1 eV for 29 (18%), by 1.12 eV at most, and only a higher one for 25. It found one for 1 of the 2 that had none.", "In 14 random cases with no spin in the narrower cells, VASP's r²SCAN+rVV10 gave the saddles' heights over their two ends within 0.008 eV of this program's on average (1.0% of their mean size), and 0.04 eV at worst."], "outcome": "The top is a saddle that was converged on DFT's forces, with a negative curvature along its mode. DFT relaxations from its two sides gave the structures before and after it. Those could stop at 0.05 eV/Å, so either may be a shelf and no true minimum.", "top_above_the_reactants_eV": {"covered": {"rev-vdW-DF2": 1.16, "r²SCAN+rVV10": 0.82, "optB88-vdW": 1.31, "RPBE": 2.63, "range": "1.81 eV, 122% of their mean size (0.49 eV without RPBE)"}, "clean": {"rev-vdW-DF2": 0.49, "r²SCAN+rVV10": 0.53, "optB88-vdW": 0.55, "RPBE": 0.51}}, "top_above_the_free_molecule_eV": {"covered": {"rev-vdW-DF2": -0.39, "r²SCAN+rVV10": -1.06, "optB88-vdW": -0.52, "RPBE": 2.83, "range": "3.89 eV, 324% of their mean size (0.67 eV without RPBE)", "signs": "differ, but only by RPBE's"}, "clean": {"rev-vdW-DF2": -2.75, "r²SCAN+rVV10": -3.36, "optB88-vdW": -2.62, "RPBE": 0.81}}, "rise_of_the_top_from_the_clean_face_eV": {"rev-vdW-DF2": 2.37, "r²SCAN+rVV10": 2.3, "optB88-vdW": 2.1, "RPBE": 2.01, "range": "0.36 eV, 16% of their mean size (0.27 eV without RPBE)", "signs": "agree"}, "entrance": "PET-MAD pressed the molecule through the layer onto the slab and lifted it off in several ways, and DFT relaxed only the highest point of the lowest one or two, with the height of its centre held and springs that keep its bonds from stretching far, which can raise it. A point whose layer then moved by over 0.8 Å is passed over, so the easiest way in may be lower. It lay 3.3 Å from the slab, and at -0.59 eV against the free molecule in rev-vdW-DF2. So no clear barrier over the gas was seen, but the potential may hide one further in.", "rates": {"about": "By transition-state theory, at kT/h over the highest in free energy of the top and the two sides, with no tunnelling, diffusion or count of equivalent paths. Where two fragments meet, a constant is per site, and is to be multiplied by both coverages. The adsorbate's atoms vibrate harmonically on a rigid slab, with imaginary modes and those under 50 cm⁻¹ raised to that, which understates the entropy of what is loosely bound. They leave out the layer's own vibrations and the entropy of its arrangements. The products apart have no energy here, so no rise to them is counted.", "°C": [200, 300, 400], "forward": {"rev-vdW-DF2_zero_point_change_to_the_top_eV": -0.22, "rev-vdW-DF2_prefactor_over_the_top_at_300_°C_per_s": "4.3e+11", "log10_rate_constant_per_s": {"rev-vdW-DF2": [1.5, 3.3, 4.6], "r²SCAN+rVV10": [5.2, 6.3, 7.2], "optB88-vdW": [-0.1, 2.0, 3.5], "RPBE": [-14.1, -9.6, -6.4], "range": [19.3, 15.9, 13.6], "range_without_RPBE": [5.3, 4.3, 3.7]}}, "from_the_gas": {"about": "Of an ideal gas that is trapped at every collision, and then either leaves or takes this step, on 15 sites a nm². It assumes a free way to where the path begins, which may be a ready hole in the layer, so the real chance may be orders of magnitude lower.", "collisions_per_site_and_s_at_10_Pa": [4600.0, 4200.0, 3900.0], "log10_chance_per_collision_if_the_way_in_is_free": {"rev-vdW-DF2": [-1.1, -1.9, -2.5], "r²SCAN+rVV10": [0.0, 0.0, 0.0], "optB88-vdW": [-0.2, -0.8, -1.5], "RPBE": [-35.3, -30.2, -26.5], "range": [35.3, 30.2, 26.5], "range_without_RPBE": [1.1, 1.9, 2.5]}}}, "in_rev-vdW-DF2": {"apart": {"Rh(EtCp)(cod)*": "C to 1 Rh"}, "along_the_path": {"before": {"eV_against_the_top_on_the_structures_mesh": -0.92, "parting_C35–H36_Å": 1.11, "bonded": "Rh to 3 Rh; C to 1 Rh (×4)"}, "top": {"eV_against_the_top_on_the_structures_mesh": 0.0, "parting_C35–H36_Å": 1.68, "bonded": "Rh to 3 Rh; C to 1 Rh (×5); H to 2 Rh"}, "after": {"eV_against_the_top_on_the_structures_mesh": -0.22, "parting_C35–H36_Å": 2.6, "bonded": "Rh to 3 Rh; C to 1 Rh (×5); H to 2 Rh"}}, "at_the_top": {"bonds_to_the_slab_Å": {"Rh1–Rh(s)": [2.59, 2.75, 2.9], "C9–Rh(s)": [2.26], "C10–Rh(s)": [2.18], "C12–Rh(s)": [2.19], "C14–Rh(s)": [2.22], "C35–Rh(s)": [2.41], "H36–Rh(s)": [1.71, 1.93]}, "own_bonds_Å": {"C2–C6": 1.54, "C6–C9": 1.5, "C9–C10": 1.44, "C10–C12": 1.47, "C12–C14": 1.43, "Rh1–C16": 2.17, "C9–C16": 1.47, "C14–C16": 1.47, "Rh1–C18": 2.25, "Rh1–C20": 2.16, "C18–C20": 1.42, "C20–C22": 1.52, "C22–C25": 1.54, "Rh1–C28": 2.21, "C25–C28": 1.51, "Rh1–C30": 2.23, "C28–C30": 1.4, "C30–C32": 1.51, "C18–C35": 1.49, "C32–C35": 1.51}, "bader_charge_e": 0.5, "bader_charges_e": {"Rh1": 0.36, "C2": 0.03, "C6": 0.06, "C9": -0.07, "C10": -0.1, "C12": -0.08, "C14": -0.08, "C16": -0.07, "C18": -0.08, "C20": -0.07, "C22": 0.05, "C25": 0.05, "C28": -0.07, "C30": -0.09, "C32": 0.04, "C35": -0.08}, "work_function_eV": {"the_layer_alone": 5.82, "with_it": 4.59}, "wavenumbers_cm-1": "796i 52 66 81 88 100 112 124 136 143 152 175 200 210 221 250 264 283 325 328 338 351 362 373 409 456 460 506 563 577 591 597 644 664 688 762 766 778 794 796 815 824 836 841 845 851 882 888 906 931 944 952 957 972 977 997 1005 1018 1027 1027 1042 1076 1135 1152 1163 1185 1189 1193 1218 1238 1257 1271 1280 1281 1288 1314 1322 1341 1351 1356 1357 1392 1394 1406 1414 1437 1443 1450 1455 1474 1477 2887 2904 2914 2931 2942 2947 2950 2963 2975 2986 3009 3023 3035 3039 3058 3063 3073 3078 3080 3107", "to_the_nearest_spectators_Å": ["H19–O(l) 1.88", "H33–O(l) 2.38", "H31–O(l) 2.51"], "structure_Å": "Rh1 0.00 0.00 1.47; C2 3.07 3.14 3.85; H3 2.97 4.15 4.27; H4 2.78 2.42 4.63; H5 4.13 2.98 3.61; C6 2.19 3.00 2.60; H7 2.52 3.76 1.86; H8 1.14 3.22 2.84; C9 2.33 1.63 1.99; C10 3.45 1.26 1.17; H11 4.25 1.96 0.92; C12 3.67 -0.19 1.30; H13 4.65 -0.66 1.15; C14 2.65 -0.70 2.16; H15 2.70 -1.66 2.67; C16 1.80 0.41 2.62; H17 1.48 0.45 3.66; C18 -1.93 1.04 1.96; H19 -2.03 1.99 1.42; C20 -1.02 1.07 3.05; H21 -0.51 2.03 3.15; C22 -1.14 0.29 4.36; H23 -0.69 0.89 5.16; H24 -2.21 0.21 4.62; C25 -0.48 -1.10 4.32; H26 0.51 -1.06 4.80; H27 -1.06 -1.83 4.92; C28 -0.31 -1.63 2.92; H29 0.51 -2.33 2.75; C30 -1.36 -1.68 1.99; H31 -1.27 -2.39 1.17; C32 -2.78 -1.26 2.33; H33 -3.48 -2.02 1.92; H34 -2.95 -1.30 3.42; C35 -3.10 0.13 1.84; H36 -2.92 0.10 0.17; H37 -4.00 0.59 2.29; Rh(s) -0.28 -0.48 -1.06; Rh(s) 1.73 1.37 -0.17; Rh(s) 2.21 -1.21 0.04; Rh(s) -4.62 0.03 -0.03; Rh(s) -2.64 0.35 -1.73; O(l) -2.17 3.09 -0.09; O(l) -5.49 -1.56 0.73; O(l) -0.71 -4.53 -0.02"}}, "notes": ["Rh(EtCp)(cod)* is bound differently on the clean face (Rh to 5 Rh; C to 1 Rh (×5)), so the two faces' values are of unlike states.", "In RPBE the reactant lies above the free molecule at this structure, so barriers and rates from that state mean little there."], "doubts": ["Some of these results are doubtful; see the notes after them."], "notes_on_the_results": {"doubts": ["Rh(EtCp)(cod)* on the clean face has a ring that lies on the slab, and holds its Rh by only one carbon, so it's well on the way to splitting.", "In rev-vdW-DF2 1 of 5 starts of Rh(EtCp)(cod)* on the clean face didn't stay as they were. The lowest of those became Rh(cod)* + (EtCp)*, 1.08 eV below the given state, which may be short-lived."]}, "run_times": ["a search for a fragment's layers with the learned potential PET-MAD (160 atoms): 5,590 s on 16 vCPUs (Intel Xeon).", "anneals by molecular dynamics, and relaxations with a learned potential, and not DFT (134 atoms): 45 s on one shared H100.", "relaxations with a learned potential, and not DFT (134 atoms): 1 s on one shared H100.", "rev-vdW-DF2 relaxation of a slab in our DFT code, 5 runs (134 atoms): 206 to 1,100 s each on 16 vCPUs (AMD EPYC, Intel Xeon).", "rev-vdW-DF2 single point on a slab in our DFT code, with a search for lower electronic states, 4 runs (134 to 171 atoms): 84 to 1,288 s each on 16 vCPUs (AMD EPYC, Intel Xeon).", "a search for a fragment's poses with the learned potential PET-MAD (157 atoms): 3,440 s on 16 vCPUs (AMD EPYC).", "a search for a step's saddles with the learned potential PET-MAD, 3 runs (157 to 171 atoms): 552 to 2,951 s each on 16 vCPUs (AMD EPYC).", "a search for a fragment's poses among spectators with the learned potential PET-MAD (171 atoms): 2,919 s on 16 vCPUs (AMD EPYC).", "rev-vdW-DF2 search for a saddle and its ends in our DFT code, with the learned potential PET-MAD choosing the steps, 3 runs (171 atoms): 2,046 to 3,946 s each on 16 vCPUs (AMD EPYC, Intel Xeon).", "r²SCAN+rVV10 single point on a slab in our DFT code, with a search for lower electronic states, 2 runs (134 to 171 atoms): 314 to 945 s each on 16 vCPUs (AMD EPYC, Intel Xeon).", "optB88-vdW single point on a slab in our DFT code, with a search for lower electronic states, 2 runs (134 to 171 atoms): 98 to 110 s each on 16 vCPUs (AMD EPYC).", "RPBE single point on a slab in our DFT code, with a search for lower electronic states, 2 runs (134 to 171 atoms): 69 to 98 s each on 16 vCPUs (AMD EPYC).", "rev-vdW-DF2 force constants of an adsorbate by finite differences in our DFT code, 7 runs (171 atoms): 1,928 to 3,197 s each on 16 vCPUs (AMD EPYC, Intel Xeon)."]}